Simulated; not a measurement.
{"step": "H2O* → OH* + H*", "covered_by": "(EtCp)*, 3 in the cell, or 1.9 a nm²", "abbreviations": {"EtCp": "ethylcyclopentadienyl, C7H9"}, "face": "Ru(0001)", "about": "Part of a network of reactions for the thermal atomic layer deposition of Ru on itself. The slab was cut from the crystal at rev-vdW-DF2's lattice (a = 2.711, c = 4.276 Å), and is 6.4 Å thick, with its lowest 50% of atoms held. In rev-vdW-DF2's tests of this slab with Cl, CO and an adatom, a finer k-mesh than the energies' moved an energy of adsorption by up to 0.01 eV (0.5%), a wider cell (where the site was the same) by 0.01 eV (0.6%), and more held layers by 0.07 eV (3.3%), where the percentages are of those energies' mean size.", "method": "Plane-wave PAW DFT in our DFT code. rev-vdW-DF2 made the structures and vibrations, from starts that learned potentials proposed, and r²SCAN+rVV10, optB88-vdW and RPBE are single points on those structures. optB88-vdW is close kin to rev-vdW-DF2, so their agreement shows little. RPBE has no dispersion, so it binds large fragments too weakly, to the slab and to each other. A star marks what is adsorbed. Energies are electronic, with no zero-point energy unless they say so. PET-MAD ran with D3 dispersion. The slab is Ru100, with its lowest 50 atoms held, in a cell of 1.59 nm² by 25 Å, with a dipole correction. Its k-mesh is 2×2 shifted for structures and 3×3 shifted for energies, which are extrapolated from a Gaussian smearing of 0.2 eV. Each energy had a search for lower electronic states. rev-vdW-DF2's also tested for a magnet, and the other methods have spin only where it found one. In a bond or a structure the slab's atoms are marked (s) and the layer's (l), and z is from the slab's highest atom under the layer alone. Atoms count as bonded within 1.22 times the sum of their covalent radii plus 0.1 Å, and hollows of different stacking aren't told apart. Wavenumbers are with the slab held still, so by the reduced mass the stretch of a bond to one of its atoms is too low, by up to about half where that atom is much the lighter. The layer is held still too, so the stretch of a heavy atom's bond to one of its light atoms can be several times too low. The layer's copies are spectators, and whatever the equation names is added to them. Every structure has that same count, which stay whole on the slab but are arranged anew, and its energy is taken against the layer alone, as its own search arranged it, which needn't be the lowest way. What is added can squeeze the spectators into the rest of a small cell, which can cost more than on a wide face at this coverage. Only a metal atom that is added, bare or in a complex, may bond to spectators, and not if one of its ligands is their like. Any other bond to one counts as another species, and so as another step. Whether such a layer would form, or last at a process's temperature, isn't tested here. Each reactant and product is at its lowest found, in a cell of its own with the whole layer.", "the_layer_alone_in_rev-vdW-DF2": {"copies_by_their_bonds": {"C to 1 Ru (×4); C to 2 Ru": 2, "C to 1 Ru (×5)": 1}}, "search": "The learned potential PET-MAD began 18 scans and 40 guesses with the bonds half made, tried tops in 64 further arrangements of the spectators, and refined the lowest. DFT tried 3 of its lowest paths, and a lower one may exist. Moves between sites, of the spectators too, are taken to be faster than the step.", "known_errors": ["Against 15 barriers of small molecules on Ru, Rh, Ir and NiAl, derived from measurements (three are those of functionals that match molecular beams, one of them RPBE), the mean absolute error was 0.41 eV (46% of the mean size) in rev-vdW-DF2, 0.50 (55%) in r²SCAN+rVV10, 0.35 (39%) in optB88-vdW and 0.16 (18%) in RPBE. On average rev-vdW-DF2 put the 7 from the gas 0.56 eV (77%) too low, the 5 splittings on the surface 0.29 eV (31%) too low and the 3 recombinations 0.28 eV (22%) too high. In rev-vdW-DF2, 29 differences between them of over 0.2 eV (0.87 on average) were 58% off, and 86% had the right sign. So rev-vdW-DF2 missed our pass mark (0.2 eV and 25%, with differences under 50% off and 85% right in sign). RPBE met it. Trends between faces are barely tested. No measured case had a halogen, a precursor or a large ligand, or was on Mo or a silicide.", "That check is of clean faces. Among spectators only two values were checked, water's binding among O on Ru and CO's barrier to burning among O on Rh (with 0.44 of a layer, against the measured 0.5), and the mean absolute error was 0.18 eV (20% of the mean size) in rev-vdW-DF2, 0.33 (37%) in r²SCAN+rVV10, 0.18 (21%) in optB88-vdW and 0.27 (30%) in RPBE. These are too few for a pass.", "A lower arrangement may exist. A fragment that is no step's reactant has seldom had such a start.", "Of 161 random states and tops on covered faces, a search twice as long from another seed found one lower by over 0.1 eV for 29 (18%), by 1.12 eV at most, and only a higher one for 25. It found one for 1 of the 2 that had none.", "In 14 random cases with no spin in the narrower cells, VASP's r²SCAN+rVV10 gave the saddles' heights over their two ends within 0.008 eV of this program's on average (1.0% of their mean size), and 0.04 eV at worst."], "outcome": "The top is a saddle that was converged on DFT's forces, with a negative curvature along its mode. DFT relaxations from its two sides gave the structures before and after it. Those could stop at 0.05 eV/Å, so either may be a shelf and no true minimum.", "top_above_the_reactants_eV": {"covered": {"rev-vdW-DF2": 0.59, "r²SCAN+rVV10": 0.63, "optB88-vdW": 0.62, "RPBE": 0.72, "range": "0.13 eV, 20% of their mean size (0.04 eV without RPBE)"}, "clean": {"rev-vdW-DF2": 0.81, "r²SCAN+rVV10": 0.87, "optB88-vdW": 0.84, "RPBE": 0.89}}, "top_above_the_free_molecule_eV": {"covered": {"rev-vdW-DF2": 0.12, "r²SCAN+rVV10": 0.03, "optB88-vdW": 0.13, "RPBE": 0.88, "range": "0.85 eV, 293% of their mean size (0.10 eV without RPBE)", "signs": "too near zero to tell"}, "clean": {"rev-vdW-DF2": 0.2, "r²SCAN+rVV10": 0.12, "optB88-vdW": 0.23, "RPBE": 0.72}}, "top_above_the_products_eV": {"covered": {"rev-vdW-DF2": 1.14, "r²SCAN+rVV10": 1.26, "optB88-vdW": 1.16, "RPBE": 1.18, "range": "0.12 eV, 10% of their mean size (0.12 eV without RPBE)"}, "clean": {"rev-vdW-DF2": 1.34, "r²SCAN+rVV10": 1.49, "optB88-vdW": 1.33, "RPBE": 1.17}}, "reaction_energy_eV": {"covered": {"rev-vdW-DF2": -0.55, "r²SCAN+rVV10": -0.63, "optB88-vdW": -0.54, "RPBE": -0.46, "range": "0.17 eV, 31% of their mean size (0.09 eV without RPBE)", "signs": "agree"}, "clean": {"rev-vdW-DF2": -0.53, "r²SCAN+rVV10": -0.62, "optB88-vdW": -0.49, "RPBE": -0.28}}, "rise_of_the_top_from_the_clean_face_eV": {"rev-vdW-DF2": -0.08, "r²SCAN+rVV10": -0.09, "optB88-vdW": -0.1, "RPBE": 0.17, "range": "0.27 eV, 245% of their mean size (0.02 eV without RPBE)", "signs": "differ, but only by RPBE's"}, "rates": {"about": "By transition-state theory, at kT/h over the highest in free energy of the top and the two sides, with no tunnelling, diffusion or count of equivalent paths. Where two fragments meet, a constant is per site, and is to be multiplied by both coverages. The adsorbate's atoms vibrate harmonically on a rigid slab, with imaginary modes and those under 50 cm⁻¹ raised to that, which understates the entropy of what is loosely bound. They leave out the layer's own vibrations and the entropy of its arrangements.", "°C": [200, 300, 400], "forward": {"rev-vdW-DF2_zero_point_change_to_the_top_eV": -0.19, "rev-vdW-DF2_prefactor_over_the_top_at_300_°C_per_s": "2.2e+12", "log10_rate_constant_per_s": {"rev-vdW-DF2": [8.0, 8.8, 9.4], "r²SCAN+rVV10": [7.7, 8.5, 9.1], "optB88-vdW": [7.8, 8.6, 9.2], "RPBE": [6.7, 7.7, 8.5], "range": [1.3, 1.1, 0.9], "range_without_RPBE": [0.3, 0.3, 0.3]}}, "backward": {"rev-vdW-DF2_zero_point_change_to_the_top_eV": -0.08, "rev-vdW-DF2_prefactor_over_the_top_at_300_°C_per_s": "1.7e+13", "log10_rate_constant_per_s": {"rev-vdW-DF2": [1.8, 3.9, 5.3], "r²SCAN+rVV10": [0.6, 2.8, 4.5], "optB88-vdW": [1.7, 3.8, 5.2], "RPBE": [1.4, 3.6, 5.1], "range": [1.2, 1.1, 0.8], "range_without_RPBE": [1.2, 1.1, 0.8]}}, "from_the_gas": {"about": "Of an ideal gas that is trapped at every collision, and then either leaves or takes this step, on 15 sites a nm². It assumes a free way to where the path begins, which may be a ready hole in the layer, so the real chance may be orders of magnitude lower.", "collisions_per_site_and_s_at_10_Pa": [19000.0, 17000.0, 16000.0], "log10_chance_per_collision_if_the_way_in_is_free": {"rev-vdW-DF2": [-2.7, -2.7, -2.6], "r²SCAN+rVV10": [-1.8, -1.9, -1.9], "optB88-vdW": [-2.8, -2.8, -2.7], "RPBE": [-10.9, -9.4, -8.3], "range": [9.1, 7.5, 6.4], "range_without_RPBE": [1.0, 0.9, 0.8]}}}, "in_rev-vdW-DF2": {"apart": {"H2O*": "O to 1 Ru", "H*": "H to 3 Ru", "OH*": "O to 2 Ru"}, "along_the_path": {"before": {"eV_against_the_top_on_the_structures_mesh": -0.57, "parting_O1–H2_Å": 0.98, "bonded": "O to 1 Ru"}, "top": {"eV_against_the_top_on_the_structures_mesh": 0.0, "parting_O1–H2_Å": 1.42, "bonded": "O to 1 Ru; H to 1 Ru"}, "after": {"eV_against_the_top_on_the_structures_mesh": -1.03, "parting_O1–H2_Å": 3.0, "bonded": "O to 2 Ru; H to 3 Ru"}}, "at_the_top": {"bonds_to_the_slab_Å": {"O1–Ru(s)": [2.17], "H2–Ru(s)": [1.97]}, "own_bonds_Å": {"O1–H3": 0.98}, "bader_charge_e": -0.4, "bader_charges_e": {"O1": -1.02, "H2": 0.1, "H3": 0.52}, "work_function_eV": {"the_layer_alone": 3.76, "with_it": 3.79}, "wavenumbers_cm-1": "1130i 143 179 343 354 639 797 883 3588", "to_the_nearest_spectators_Å": ["H3–H(l) 2.29", "O1–H(l) 2.63", "H2–H(l) 2.89"], "structure_Å": "O1 0.00 0.00 2.03; H2 0.92 -0.74 1.23; H3 -0.64 -0.67 2.35; Ru(s) -0.38 0.13 -0.10; Ru(s) 1.03 -2.18 -0.11; H(l) -1.17 -2.89 2.58; H(l) 1.81 1.86 2.47; H(l) 3.41 -0.56 2.68"}}, "notes": ["Some of the clean face's values are from a cell of another width.", "In RPBE the reactant lies above the free molecule at this structure, so barriers and rates from that state mean little there."], "doubts": ["The barrier to getting through the layer from the gas has no estimate here, and may be what limits this step."], "run_times": ["a search for a fragment's layers with the learned potential PET-MAD (244 atoms): 4,527 s on 16 vCPUs (AMD EPYC).", "anneals by molecular dynamics, and relaxations with a learned potential, and not DFT (148 atoms): 138 s on one shared H100.", "relaxations with a learned potential, and not DFT (148 atoms): 2 s on one shared H100.", "rev-vdW-DF2 relaxation of a slab in our DFT code, 4 runs (148 atoms): 525 to 856 s each on 16 vCPUs (AMD EPYC).", "rev-vdW-DF2 single point on a slab in our DFT code, with a search for lower electronic states, 4 runs (148 to 151 atoms): 71 to 922 s each on 16 vCPUs (AMD EPYC).", "a search for a fragment's poses with the learned potential PET-MAD (103 atoms): 114 s on 16 vCPUs (AMD EPYC).", "a search for a step's saddles with the learned potential PET-MAD, 2 runs (103 to 151 atoms): 1,184 to 1,314 s each on 16 vCPUs (AMD EPYC, Intel Xeon).", "a search for a fragment's poses among spectators with the learned potential PET-MAD (151 atoms): 648 s on 16 vCPUs (AMD EPYC).", "rev-vdW-DF2 search for a saddle and its ends in our DFT code, with the learned potential PET-MAD choosing the steps (151 atoms): 1,874 s on 16 vCPUs (AMD EPYC).", "r²SCAN+rVV10 single point on a slab in our DFT code, with a search for lower electronic states, 2 runs (148 to 151 atoms): 304 to 371 s each on 16 vCPUs (AMD EPYC).", "optB88-vdW single point on a slab in our DFT code, with a search for lower electronic states, 2 runs (148 to 151 atoms): 160 to 243 s each on 16 vCPUs (AMD EPYC, Intel Xeon).", "RPBE single point on a slab in our DFT code, with a search for lower electronic states, 2 runs (148 to 151 atoms): 97 to 203 s each on 16 vCPUs (AMD EPYC, Intel Xeon).", "rev-vdW-DF2 force constants of an adsorbate by finite differences in our DFT code (151 atoms): 1,173 s on 16 vCPUs (Intel Xeon)."]}